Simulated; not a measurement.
{"formula": "SrHfO3", "space_group": "I4/mcm", "property": "a calculation that gave no result", "of": {"calculation": "band gap's change with temperature"}, "method": {"name": "the non-adiabatic theory of Allen, Heine and Cardona, with r²SCAN's electrons and harmonic phonons from displaced atoms in a supercell", "program": "VASP 6.6.1, and our DFT code for the ground state and the response to a field"}, "notes": ["The remaining notes are on the crystal's structure and ground state.", "A real form can lie above another if it is made at high pressure or temperature. DFT can also misrank two forms, as r²SCAN puts rutile above anatase, and hcp Co above bcc.", "The gap in r²SCAN is typically 20 to 30% too narrow, by our tests.", "With spin–orbit coupling a gap in r²SCAN is usually too narrow, so it needn't be nearer the real one than the gap without."], "caution": "The crystal's structure or ground state is in some doubt; see the notes after the results.", "structure": {"cell": {"a": 5.742, "c": 8.295}, "sites": [["Sr", "4b", 0, 0.5, 0.25], ["Hf", "4c", 0, 0, 0], ["O", "4a", 0, 0, 0.25], ["O", "8h", 0.1958, 0.6958, 0]], "relaxed_in": "r²SCAN", "starting_structure": "a calculated one from the Materials Project"}, "ground_state": {"method": "r²SCAN", "program": "our DFT code", "energy_above_hull_meV_per_atom": 7, "magnetic_order": "none"}, "notes_on_the_results": {"notes": ["In r²SCAN it has an imaginary phonon, of 6i meV, away from Γ, so there are no harmonic vibrations to average over. So soft a mode depends on the functional and the meshes, and needn't mean that the crystal distorts. That phonon's wave vector is (0.5, 0.5, 0), in the reciprocal axes of the cell that is given.", "The remaining notes are on the crystal's structure and ground state.", "The crystal lies 7 meV per atom above another structure of this formula, one from the Materials Project in space group Pnma."]}, "run_times": {"this_calculation": ["Our DFT code, r²SCAN single point (10 atoms, 75 k-points): 7 s on 4 vCPUs (AMD EPYC).", "Our DFT code, r²SCAN DFPT permittivity and Born charges with their ground state (10 atoms, 75 k-points, further k-points of its own for the field's response): 13 s on 4 vCPUs (AMD EPYC).", "The learned potential PET-OMAD, relaxation, and quasi-harmonic phonons in supercells (10-atom unit cell): 69 s on 4 vCPUs (Intel Xeon).", "The learned potential PET-MAD, relaxation, and quasi-harmonic phonons in supercells (10-atom unit cell): 1.8 min on 4 vCPUs (Intel Xeon)."]}}